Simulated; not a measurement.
{"material": "Fd-3m LuRh₂(111) on Fd-3m TiW(111) [bcc (111)]", "family": "joints between two conductors", "design": {"substrate": "TiW", "film": "LuRh2", "fit": 1}, "method": "One abrupt interface between two stoichiometric slabs in vacuum, at 0 K, with the film strained to the substrate. Indices are on the axes of each space group's standard setting. Each crystal was relaxed beforehand in r²SCAN+rVV10 in VASP. The learned potential PET-MAD ranked its faces and endings, and with D3 chose the arrangement, and but for magnetic metals and some other magnets set the film's thinning and inner displacements and each slab's far face, which DFT holds as they are. r²SCAN+rVV10 in our DFT code (PAW, 480 eV, dipole correction) relaxed up to 6 Å on each side of the interface, and the same atoms of each slab alone, for up to three pairs of endings. The values are those of the pair with the highest work of separation less the cost of its two cuts, which is the potential's less what the bare slabs gain in DFT.", "check_against_measurements": {"summary": "The works were compared with published values for 30 pairs. The 6 pairs of solid elements, whose values rest on estimated surface energies, were 0.27 J/m² off (root mean square), but the 24 of a metal on a carbide, nitride or boride, mostly measured as liquid drops and then raised by 28% (the median by which the solid metals' calculated surface energies exceed their liquids' measured surface tensions), were 1.3 J/m² too high on average, and their differences hardly beat predicting none (1.15 against 1.26 J/m²). The work functions of 41 faces, nearly all of elements, were 0.31 eV off, and 0.11 eV too low on average. Works between other compounds, and the distance, are unchecked. About a fifth of the library was added after this comparison: most of its magnets, ordered alloys and semimetals, every crystal of over 24 atoms, and those with Pr, Nd or a noble gas.", "properties": {"work of separation": {"bar": "missed, with an error in a change of 1.18 J/m², against a bar of 0.45 and 1.44 for predicting no change", "least_change_taken_as_resolved": "1.45 J/m²"}, "contact potential": {"bar": "missed, with an error in a change of 0.41 eV, against a bar of 0.30 and 0.82 for predicting no change", "least_change_taken_as_resolved": "0.45 eV"}}}, "known_limit": "Where our DFT code holds a lanthanide's 4f shell in the core, it uses pslibrary's PAW files with an added f projector. That projector was set by agreement with VASP, so a repeat in VASP isn't wholly independent.", "warnings": ["Under this face, TiW's ordered cell has planes with unlike shares of Ti and W, where a random alloy's are alike. So its bare levels and the values belong to this ordering and ending, and needn't be the alloy's.", "The 4f electrons of Lu are held in the core, as for a trivalent atom, by pslibrary's PAW files with an added f projector that was set by agreement with VASP.", "TiW is a small ordered cell, which stands for a crystal whose mixed atoms are usually disordered.", "Nothing tests how far the two crystals would react in time, or whether this interface could be grown. Other faces, endings or oxygen contents can give very different values."], "caution": "Some of these results are doubtful; see the notes after them.", "substrate": {"formula": "TiW", "space_group": "Fd-3m", "lattice_lengths_A": [6.341, 6.341, 6.341], "face": "(111)", "cells_in_the_ending": 1, "outer_planes_before_relaxing": "Ti, Ti at 0.9 Å, W at 1.8 Å, W at 2.7 Å", "on_the_relaxed_bare_face": "each element's outermost atom lies at a depth of 0.0 Å for Ti and 1.7 Å for W", "bare_work_function_eV": 3.34}, "film": {"formula": "LuRh2", "space_group": "Fd-3m", "lattice_lengths_A": [7.389, 7.389, 7.389], "face": "(111)", "cells_in_the_ending": 1, "outer_planes_before_relaxing": "Rh₃, Lu at 1.6 Å, Rh at 2.1 Å, Lu at 2.7 Å", "on_the_relaxed_bare_face": "each element's outermost atom lies at a depth of 0.0 Å for Rh and 1.2 Å for Lu", "note": "The lattice lengths are the unstrained crystal's, and the bare levels the strained film's.", "bare_work_function_eV": 5.25}, "fit": "3 cells of LuRh₂(111) on 4 of TiW(111), with [11-2] along [10-1], in 69.6 Å² and 118 atoms; the film is strained by −0.9% and −0.9% in the plane and +0.9% along its normal", "values": {"work_of_separation_J_per_m2": 5.41, "shortest_distance_across_A": 2.34, "contact_potential_eV": 1.91}, "standard_errors": {"work_of_separation_J_per_m2": 0.23, "contact_potential_eV": 0.04, "shortest_distance_across_A": 0.01}, "definitions": {"work_of_separation_J_per_m2": "The energy to part the interface into two relaxed slabs, with the film still strained.", "shortest_distance_across_A": "The shortest distance between an atom of the substrate and one of the film.", "contact_potential_eV": "The film's work function less the substrate's, on the bare faces that join.", "standard_errors": "Rough allowances for tied endings, a field in a slab, charge in r²SCAN's bands or a semimetal's gap on the k-mesh. They aren't statistical, and leave out the method's own error."}, "search": ["the learned potential PET-MAD, with D3's dispersion, relaxed 72 placings of 9 pairs of endings, and has a work of separation of 5.86 J/m² for this one", "TiW ends, before relaxing and in one cell of its face, in Ti, Ti at 0.9 Å, W at 1.8 Å, W at 2.7 Å", "LuRh₂ ends, before relaxing and in one cell of its face, in Rh₃, Lu at 1.6 Å, Rh at 2.1 Å, Lu at 2.7 Å", "TiW's indices are on its ordered cell's axes, and its (111) is the (111) face of its parent bcc"], "other_endings": ["in the same DFT with TiW ending in Ti, W at 0.9 Å, W at 1.8 Å, Ti at 2.7 Å, which ranks 0.24 J/m² behind: contact potential +1.99 eV and work of separation 4.95 J/m², with a bare work function of 3.26 eV for TiW and Rh–Ti nearest across (its joined cell's furthest atom, of Rh, moved 1.76 Å; less sure, for a rearranged joined cell and the start of a reaction or of mixing)", "in the same DFT with TiW ending in W, W at 0.9 Å, Ti at 1.8 Å, Ti at 2.7 Å, which ranks 0.92 J/m² behind: contact potential +0.79 eV and work of separation 4.51 J/m², with a bare work function of 4.47 eV for TiW and Rh–W nearest across (its joined cell's furthest atom, of Rh, moved 0.99 Å)", "another pair of endings ties with the first, in this ranking or in the potential's alone, so its values could have come first"], "bonding": "shortest distance across 2.34 Å (Rh–Ti, the film's atom first); contacts within 1.17 times their covalent radii and 0.7 Å of both atoms' shortest: Rh–Ti 47.4 per nm² at 2.34–3.16 Å, Rh–W 4.3 per nm² at 2.54–2.71 Å, Lu–Ti 1.4 per nm² at 3.21 Å", "structure": {"cell_A": [[8.968, 0.0, 0.0], [-4.484, 7.766, 0.0], [0.0, 0.0, 40.32]], "symbols": "W W Ti Ti W W Ti Ti W W Ti Ti W W Ti Ti W W Ti Ti W W Ti Ti W W Ti Ti W W Ti Ti W W Ti Ti W W Ti Ti W W Ti Ti W W Ti Ti W W Ti Ti W W Ti Ti W W Ti Ti W W Ti Ti Lu Rh Lu Rh Rh Rh Lu Rh Lu Rh Rh Rh Lu Rh Lu Rh Rh Rh Lu Rh Lu Rh Rh Rh Lu Rh Lu Rh Rh Rh Lu Rh Lu Rh Rh Rh Lu Rh Lu Rh Rh Rh Lu Rh Lu Rh Rh Rh Lu Rh Lu Rh Rh Rh", "substrate_atoms": 64, "positions_from_the_learned_potential_A": [[4.48, 7.76, 7.21], [2.25, 1.29, 7.92], [0.0, 2.59, 8.61], [4.48, 7.76, 9.68], [2.24, 1.29, 10.58], [-0.0, 2.59, 11.48], [0.0, 0.0, 12.39], [2.24, 1.29, 13.3], [0.0, 2.59, 14.22], [0.0, 0.0, 15.13], [2.23, 1.3, 16.03], [-0.02, 2.59, 17.0], [-4.47, 7.76, 17.91], [2.25, 1.3, 18.7], [-0.13, 2.39, 19.81], [-4.0, 7.31, 20.8], [6.73, 3.88, 7.21], [0.0, 5.17, 7.92], [-2.24, 6.47, 8.61], [6.73, 3.88, 9.68], [-0.0, 5.18, 10.58], [-2.24, 6.47, 11.48], [-2.24, 3.88, 12.39], [0.0, 5.18, 13.3], [-2.24, 6.47, 14.22], [-2.24, 3.88, 15.13], [0.02, 5.17, 16.09], [-2.23, 6.46, 16.9], [-2.24, 3.9, 17.92], [0.04, 5.13, 18.92], [-2.06, 6.49, 19.46], [6.32, 4.15, 20.81], [0.0, 7.76, 7.21], [6.73, 1.29, 7.92], [4.49, 2.59, 8.61], [-0.0, 7.76, 9.68], [6.72, 1.29, 10.58], [4.48, 2.59, 11.48], [4.48, 0.0, 12.39], [6.73, 1.29, 13.3], [4.48, 2.59, 14.22], [4.48, 0.0, 15.13], [6.73, 1.29, 16.03], [4.48, 2.61, 16.94], [0.03, 7.76, 17.89], [6.67, 1.34, 18.7], [4.39, 2.63, 19.66], [4.6, 0.12, 20.67], [2.24, 3.88, 7.21], [4.49, 5.17, 7.92], [2.24, 6.47, 8.61], [2.24, 3.88, 9.68], [4.48, 5.18, 10.58], [2.24, 6.47, 11.48], [2.24, 3.88, 12.39], [4.48, 5.18, 13.3], [2.24, 6.47, 14.22], [2.24, 3.88, 15.13], [4.48, 5.18, 16.03], [2.25, 6.46, 16.99], [2.19, 3.88, 17.91], [4.47, 5.18, 18.73], [2.34, 6.58, 19.8], [1.97, 3.71, 20.69], [5.56, 5.5, 33.11], [-0.41, 5.5, 32.79], [7.06, 2.91, 31.98], [4.81, 6.81, 30.59], [-1.89, 5.5, 30.58], [4.81, 4.19, 30.58], [7.06, 2.91, 28.88], [5.57, 5.51, 28.45], [-0.41, 5.5, 27.88], [6.37, 4.23, 26.25], [-0.38, 2.96, 26.17], [-2.63, 6.82, 26.22], [-0.44, 5.43, 24.61], [6.99, 2.87, 23.87], [5.47, 5.54, 23.66], [6.64, 1.6, 21.23], [4.48, 2.67, 22.34], [-0.54, 3.89, 21.85], [5.56, 0.32, 33.11], [8.55, 0.32, 32.79], [2.58, 5.5, 31.98], [4.81, 1.63, 30.59], [7.07, 0.33, 30.58], [0.33, 6.78, 30.58], [2.58, 5.5, 28.88], [5.57, 0.33, 28.45], [8.56, 0.33, 27.88], [1.82, 6.79, 26.23], [4.09, 5.53, 26.29], [6.37, 1.64, 26.31], [8.57, 0.43, 24.82], [2.6, 5.47, 24.08], [5.42, 0.37, 23.73], [3.88, 4.99, 21.36], [1.04, 5.83, 21.86], [3.15, 7.24, 22.33], [1.08, 2.91, 33.11], [4.07, 2.91, 32.79], [2.58, 0.32, 31.98], [0.33, 4.22, 30.59], [2.59, 2.91, 30.58], [0.33, 1.61, 30.58], [2.58, 0.32, 28.88], [1.08, 2.92, 28.45], [4.07, 2.91, 27.88], [1.88, 1.63, 26.3], [4.07, 0.31, 26.22], [1.86, 4.24, 26.35], [4.24, 2.95, 24.95], [2.52, 0.37, 23.92], [1.49, 3.03, 23.79], [-1.56, 6.35, 21.9], [0.12, 1.47, 22.31], [2.47, 1.28, 21.27]], "relaxed_positions_A": [[4.48, 7.76, 7.21], [2.25, 1.29, 7.92], [0.0, 2.59, 8.61], [4.48, 7.76, 9.68], [2.24, 1.29, 10.58], [-0.0, 2.59, 11.48], [0.0, 0.0, 12.39], [2.24, 1.29, 13.3], [0.0, 2.59, 14.22], [0.0, 0.0, 15.13], [2.22, 1.3, 16.04], [-0.04, 2.6, 16.99], [-4.49, 7.76, 17.9], [2.23, 1.31, 18.69], [-0.18, 2.4, 19.81], [-4.06, 7.39, 20.79], [6.73, 3.88, 7.21], [0.0, 5.17, 7.92], [-2.24, 6.47, 8.61], [6.73, 3.88, 9.68], [-0.0, 5.18, 10.58], [-2.24, 6.47, 11.48], [-2.24, 3.88, 12.39], [0.0, 5.18, 13.3], [-2.24, 6.47, 14.22], [-2.24, 3.88, 15.13], [0.0, 5.17, 16.11], [-2.25, 6.47, 16.91], [-2.27, 3.89, 17.94], [0.02, 5.14, 18.88], [-2.11, 6.47, 19.5], [6.28, 4.08, 20.87], [0.0, 7.76, 7.21], [6.73, 1.29, 7.92], [4.49, 2.59, 8.61], [0.0, 7.76, 9.68], [6.72, 1.29, 10.58], [4.48, 2.59, 11.48], [4.48, 0.0, 12.39], [6.73, 1.29, 13.3], [4.48, 2.59, 14.22], [4.48, 0.0, 15.13], [6.72, 1.29, 16.04], [4.44, 2.62, 16.91], [0.01, 7.78, 17.89], [6.66, 1.31, 18.68], [4.37, 2.63, 19.66], [4.57, 0.12, 20.72], [2.24, 3.88, 7.21], [4.49, 5.17, 7.92], [2.24, 6.47, 8.61], [2.24, 3.88, 9.68], [4.48, 5.18, 10.58], [2.24, 6.47, 11.48], [2.24, 3.88, 12.39], [4.48, 5.18, 13.3], [2.24, 6.47, 14.22], [2.24, 3.88, 15.13], [4.48, 5.2, 16.04], [2.22, 6.47, 16.96], [2.18, 3.88, 17.91], [4.45, 5.17, 18.73], [2.31, 6.58, 19.76], [1.94, 3.76, 20.67], [5.61, 5.51, 33.13], [-0.37, 5.51, 32.8], [7.11, 2.92, 32.0], [4.86, 6.82, 30.6], [-1.85, 5.52, 30.6], [4.86, 4.21, 30.6], [7.11, 2.92, 28.89], [5.61, 5.52, 28.46], [-0.36, 5.52, 27.89], [6.41, 4.25, 26.27], [-0.33, 2.95, 26.23], [-2.6, 6.83, 26.25], [-0.41, 5.45, 24.65], [7.08, 2.91, 23.93], [5.47, 5.5, 23.68], [6.6, 1.58, 21.2], [4.45, 2.64, 22.46], [-0.57, 3.97, 21.85], [5.61, 0.33, 33.13], [8.6, 0.33, 32.8], [2.62, 5.51, 32.0], [4.86, 1.64, 30.6], [7.12, 0.34, 30.6], [0.38, 6.8, 30.6], [2.62, 5.51, 28.89], [5.61, 0.34, 28.46], [8.6, 0.34, 27.89], [1.89, 6.82, 26.29], [4.13, 5.53, 26.3], [6.41, 1.64, 26.34], [8.65, 0.46, 24.82], [2.63, 5.47, 24.13], [5.53, 0.42, 23.77], [3.83, 4.98, 21.36], [1.04, 5.88, 21.9], [3.17, 7.24, 22.41], [1.13, 2.92, 33.13], [4.12, 2.92, 32.8], [2.62, 0.33, 32.0], [0.37, 4.23, 30.6], [2.64, 2.93, 30.6], [0.38, 1.62, 30.6], [2.62, 0.34, 28.89], [1.13, 2.93, 28.46], [4.12, 2.93, 27.89], [1.92, 1.64, 26.31], [4.13, 0.31, 26.27], [1.88, 4.27, 26.38], [4.27, 2.94, 24.99], [2.63, 0.38, 23.95], [1.55, 3.03, 23.77], [-1.64, 6.39, 21.92], [0.07, 1.57, 22.33], [2.42, 1.32, 21.25]], "largest_force_eV_per_A": 0.052}, "notes_on_the_results": {"warnings": ["The joined cell has rearranged, moving an atom of Rh in LuRh₂ by 1.7 Å, and another search could end elsewhere."]}, "run_times": ["structure search with the learned potential PET-MAD and D3 (118 atoms): 277 s on 16 vCPUs (Intel Xeon).", "r²SCAN+rVV10 relaxation of a slab in our DFT code, 4 runs (54 to 118 atoms): 254 to 2,050 s each on 16 vCPUs (Intel Xeon).", "r²SCAN+rVV10 single point of a slab in our DFT code, 4 runs (54 to 118 atoms): 275 to 3,213 s each on 16 vCPUs (Intel Xeon).", "r²SCAN+rVV10 relaxation of a slab in our DFT code, 3 runs (64 atoms): 46 to 256 s each on 16 vCPUs (AMD EPYC, Intel Xeon).", "r²SCAN+rVV10 single point of a slab in our DFT code, 3 runs (64 atoms): 122 to 142 s each on 16 vCPUs (Intel Xeon)."]}